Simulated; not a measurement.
{"formula": "La2IrZn7", "space_group": "P-4m2", "property": "Mössbauer parameters", "of": {"nucleus": "193Ir"}, "method": {"name": "r²SCAN", "program": "dft", "known_error": "These runs use's own PAW data, which differ from the ground state's."}, "notes": ["Spin–orbit coupling is left out, which can move the gradients at and beside Ir. In our tests it moved some heavy elements' by next to nothing, and Bi's in Bi₂Se₃ by over half."], "values": {"sites": {"Ir": {"isomer_shift_mm_per_s": 0.79, "quadrupole_splitting_mm_per_s": 0.54, "Vzz_1e21_V_per_m2": 3.48, "asymmetry": 0, "Vzz_axis": "along c"}}}, "structure": {"cell": {"a": 4.306, "c": 10.289}, "sites": [["La", "2g", 0, 0.5, 0.2402], ["Ir", "1a", 0, 0, 0], ["Zn", "1b", 0.5, 0.5, 0], ["Zn", "1c", 0.5, 0.5, 0.5], ["Zn", "1d", 0, 0, 0.5], ["Zn", "2g", 0, 0.5, 0.6288], ["Zn", "2g", 0, 0.5, 0.8723]], "relaxed_in": "r²SCAN", "starting_structure": "a calculated one from the Alexandria database"}, "ground_state": {"method": "r²SCAN", "program": "dft", "energy_above_hull_meV_per_atom": 60, "magnetic_order": "none"}, "notes_on_the_results": {"notes": ["The parameters are for atoms at rest. Velocities are for the γ ray of 73 keV. The splitting has the sign of eQVzz, for the ground level's tabulated quadrupole moment Q of +751 mb (Stone, IAEA, INDC(NDS)-0833, 2021).", "At Ir, a coarser mesh of k-points changes the quadrupole splitting by 0.06 mm/s.", "By Löwdin's projections in the DFT code, Ir's d orbitals hold 8.44 electrons, and dxy + dx²−y² − (dxz + dyz)/2 − dz² is −0.07, with z along the axis of Vzz. These counts move charge from anions to cations, so they compare only between sites with like neighbours, and to about 0.03 electron. A positive imbalance makes Vzz more positive, but uneven p orbitals, which aren't counted, often outweigh it.", "The isomer shift is against Ir metal, from the density at the nucleus by a straight line that is fitted to the measured shifts of 7 sites. So few sites make the known error itself unsure, and five of them are complex ions, which we calculated in salts of our own choice."]}, "run_times": {"this_property": ["r²SCAN single point with electric field gradients (10 atoms, 2,048 k-points): 78 s on 4 vCPUs (Intel Xeon).", "r²SCAN single point with electric field gradients on a coarser k-mesh as a check (10 atoms, 968 k-points): 94 s on 4 vCPUs (Intel Xeon).", "r²SCAN single point (10 atoms, 486 k-points): 59 s on 4 vCPUs (Intel Xeon).", "Together these used 15 vCPU-minutes."]}}